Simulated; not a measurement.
{"formula": "La2RuAgN", "space_group": "P4/mmm", "property": "vacancy", "of": {"defect": "Ru vacancy", "charge": 0}, "method": {"name": "r²SCAN supercell, relaxed in a fixed cell", "program": "dft", "known_error": "In 25 pure metals the vacancy's energy was 0.3 eV from the measured one on average and up to 1.1 eV off; no alloy or metallic compound was checked, and of magnetic compounds only two oxides, whose O vacancies were 0.3 and 0.9 eV too high."}, "notes": ["It is in a supercell of 60 atoms that repeats every 10.6 Å."], "caution": "Some of these results are doubtful; see the notes after them.", "values": {"formation_energy_with_its_atom_put_in_its_element_eV": 2.07, "the_same_with_no_atom_moved_eV": 2.25, "element_as": "hcp Ru (space group P6_3/mmc)", "change_of_net_moment_muB": 0.0}, "structure": {"cell": {"a": 5.293, "c": 3.844}, "sites": [["La", "2e", 0, 0.5, 0.5], ["Ru", "1a", 0, 0, 0], ["Ag", "1c", 0.5, 0.5, 0], ["N", "1b", 0, 0, 0.5]], "relaxed_in": "r²SCAN", "starting_structure": "a calculated one from the Alexandria database"}, "ground_state": {"method": "r²SCAN", "program": "dft", "energy_above_hull_meV_per_atom": 60, "magnetic_order": "none"}, "notes_on_the_results": {"notes": ["Relaxing moves the nearest atoms: 2 N by under 0.01 Å.", "A learned potential (PET-OMat) gave DFT its first guess, and found no other low minimum by pushing the atoms around this vacancy.", "The crystal lies above a mixture that has elemental Ru, so Ru's chemical potential in it may be above the element's, which would raise the energy by as much."]}, "run_times": {"this_property": ["The learned potential PET-OMat, relaxations of a supercell with a vacancy (59 atoms, 1 defect position): 57 s on 16 vCPUs (AMD EPYC).", "r²SCAN relaxation in a fixed cell, 2 runs (3×3×3 k-mesh): 22 s (59 atoms, 4 steps) and 50 s (60 atoms, 5 steps) on 16 vCPUs.", "r²SCAN single point, 4 runs (59 atoms): from 19 s (3×3×3 k-mesh) to 90 s (108 k-points) on 16 vCPUs, summing to 2.8 min.", "r²SCAN single point, 2 runs (5 atoms): 17 s (324 k-points) and 36 s (1,296 k-points) on 4 vCPUs (Intel Xeon).", "Together these used 82 vCPU-minutes.", "Its runs, timed or not, include those on the perfect crystal, but not any shared ones behind its element's energy."]}}